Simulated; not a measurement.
{"formula": "Zr3Ru2Zn", "space_group": "P4/mmm", "property": "Mössbauer parameters", "of": {"nucleus": "99Ru"}, "method": {"name": "r²SCAN", "program": "dft", "known_error": "In our tests its isomer shifts missed 11 measured ones by 0.06 mm/s on average, of a range of 1.9."}, "notes": ["The parameters are for atoms at rest. Velocities are for the γ ray of 89.4 keV. The coupling is eQVzz, for the excited level's tabulated quadrupole moment Q of +231 mb (Stone, IAEA, INDC(NDS)-0833, 2021).", "The isomer shift is against Ru metal, from the density at the nucleus by a straight line that is fitted to the measured shifts of 11 sites. Four of those are complex ions, which we calculated in salts of our own choice. We haven't compared this nucleus's calculated couplings with measured ones."], "values": {"sites": {"Ru": {"isomer_shift_mm_per_s": 0.0, "quadrupole_coupling_mm_per_s": -0.07, "Vzz_1e21_V_per_m2": -0.93, "asymmetry": 0, "Vzz_axis": "along c"}}}, "structure": {"cell": {"a": 3.278, "c": 9.856}, "sites": [["Zr", "1a", 0, 0, 0], ["Zr", "2g", 0, 0, 0.328], ["Ru", "2h", 0.5, 0.5, 0.1652], ["Zn", "1d", 0.5, 0.5, 0.5]], "relaxed_in": "r²SCAN", "starting_structure": "a calculated one from the Open Quantum Materials Database"}, "ground_state": {"method": "r²SCAN", "program": "dft", "energy_above_hull_meV_per_atom": 12, "magnetic_order": "none"}, "notes_on_the_results": {"notes": ["By Löwdin's projections, Ru's d orbitals hold 7.42 electrons, and dxy + dx²−y² − (dxz + dyz)/2 − dz² is 0.00, with z along the axis of Vzz. These counts move charge from anions to cations, so they compare only between sites with like neighbours, and to about 0.03 electron. A positive imbalance makes Vzz more positive, but uneven p orbitals, which aren't counted, often outweigh it."]}, "run_times": {"this_property": ["r²SCAN single point with electric field gradients (6 atoms, 3,888 k-points): 12 s on 16 vCPUs (AMD EPYC).", "r²SCAN single point with electric field gradients (6 atoms, 1,800 k-points): 30 s on 4 vCPUs (Intel Xeon).", "r²SCAN single point (6 atoms, 864 k-points): 12 s on 4 vCPUs (AMD EPYC).", "Together these used 6.0 vCPU-minutes."]}}